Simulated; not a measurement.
{"formula": "La2FeSnO6", "space_group": "R-3", "property": "effective masses", "method": {"name": "r²SCAN+U without spin–orbit coupling or phonons, as the bare bands' conductivity masses, averaged over each edge's carriers at 300 K", "program": "The DFT code and BoltzTraP2 26.3.1"}, "notes": ["A carrier's mass is the harmonic mean over directions.", "The distance to the next band is the least at one k-point, among the states within 0.1 eV of the edge.", "The masses are averaged over magnetic domains.", "The moments are held in their order, which a real crystal may have lost at 300 K. Another order, even of nearly the same energy, can halve or double a heavy mass.", "These masses can depend strongly on the U, and with the same U two codes differed by a quarter in one of our tests. Real carriers in such a crystal may hop as small polarons, which are left out.", "The remaining notes are on the crystal's structure and ground state.", "In our tests on oxides, the gap in r²SCAN with a U missed measured ones by 0.5 eV on average, and was about as often too wide as too narrow.", "r²SCAN+U can choose the wrong magnetic order, or give one to a crystal that really has none."], "caution": "Some of these results are doubtful; see the notes after them.", "values": {"electron_mass_mₑ": 0.73, "electron_masses_by_direction_mₑ": {"in the ab plane": 0.87, "along c": 0.55}, "electron_density_of_states_mass_mₑ": 0.7, "effective_density_of_conduction_states_at_300_K_per_cm3": 1.5e+19, "distance_to_the_next_conduction_band_of_its_spin_eV": 0.11, "hole_mass_mₑ": 13, "hole_masses_by_direction_mₑ": {"in the ab plane": 14, "along c": 12}, "hole_density_of_states_mass_mₑ": 8.5, "effective_density_of_valence_states_at_300_K_per_cm3": 6.2e+20, "distance_to_the_next_valence_band_of_its_spin_eV": 0.9}, "structure": {"cell": {"a": 5.811, "c": 13.518}, "sites": [["La", "6c", 0, 0, 0.2489], ["Fe", "3a", 0, 0, 0], ["Sn", "3b", 0, 0, 0.5], ["O", "18f", 0.0113, 0.4146, 0.2514]], "relaxed_in": "r²SCAN+U (U = 2.5 eV on Fe)", "starting_structure": "a calculated one from the Alexandria database"}, "ground_state": {"method": "r²SCAN+U", "program": "dft", "energy_above_hull_meV_per_atom": 49, "magnetic_order": "antiferromagnetic"}, "notes_on_the_results": {"notes": ["The magnetic cell is twice as large as the crystal's primitive cell. That folds the bands, so the next band can be the same one, brought from another wavevector.", "The remaining notes are on the crystal's structure and ground state.", "The lowest calculated mixture of competing phases rests on the fitted energy of Fe, with which that metal's compounds are usually off by 0.1 eV for each of its atoms, and seldom by over 0.3. Alloys and other metal-rich compounds of Fe are left out in r²SCAN+U, and one of them might lower the mixture."], "on_the_method": {"known_error": "We have no test on magnets or on bands as narrow as its holes', whose masses depend strongly on the functional and the U, and whose real carriers often hop as small polarons."}}, "run_times": {"this_property": ["r²SCAN+U single point with band energies, 5 runs (20 atoms, 162 k-points, spin-polarised): from 67 s (bands at 101 k-points) to 84 s (bands at 320 k-points) on 16 vCPUs (AMD EPYC), summing to 6.0 min.", "BoltzTraP2, band interpolation and Boltzmann transport (20 atoms, 10 bands, 608 irreducible k-points): 11 s on 4 vCPUs (AMD EPYC).", "Together these used 97 vCPU-minutes."]}}